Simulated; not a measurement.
{"formula": "EuMg2Bi2", "space_group": "P-3m1", "property": "Bader charges", "method": {"name": "r²SCAN+rVV10, with Bader's analysis of the density", "program": "our DFT code", "known_error": "In our tests on over 100 crystals, our DFT code's and VASP's mean charges of an element differed by 0.01 e in the median, and by about 0.3 e at most, in perchlorates, where our DFT code's match a calculation with all the electrons."}, "notes": ["A Bader charge is not an oxidation state: in a salt it's usually smaller, and in an alloy it also counts how the atoms share the space.", "Our own script averages the atoms' charges, and gives any maximum of the density on a bond between two like atoms of a non-metal or metalloid to those atoms.", "The values leave out spin–orbit coupling.", "The remaining notes are on the crystal's structure and ground state.", "r²SCAN can make the volume of a compound of divalent Eu 5% too small.", "r²SCAN puts europium's filled 4f states too high, so the real gap may be much wider than r²SCAN's.", "With spin–orbit coupling a gap in r²SCAN+rVV10 is usually too narrow, so it needn't be nearer the real one than the gap without.", "r²SCAN+rVV10 can choose the wrong magnetic order, or give one to a crystal that really has none."], "values": {"mean_charges_e": {"Eu": 1.32, "Mg": 1.52, "Bi": -2.18}, "mean_basin_volumes_Å3": {"Eu": 23.2, "Mg": 8.3, "Bi": 57.1}}, "structure": {"cell": {"a": 4.773, "c": 7.8}, "sites": [["Eu", "1a", 0, 0, 0], ["Mg", "2d", "1/3", "2/3", 0.372], ["Bi", "2d", "1/3", "2/3", 0.7521]], "relaxed_in": "r²SCAN+rVV10", "starting_structure": "a measured one from the Crystallography Open Database"}, "ground_state": {"method": "r²SCAN+rVV10", "program": "our DFT code", "energy_above_hull_meV_per_atom": 0, "magnetic_order": "antiferromagnetic"}, "run_times": {"this_property": ["Our DFT code, r²SCAN+rVV10 single point with Bader charges (10 atoms, 432 k-points, spin-polarised): 25 s on 16 vCPUs (AMD EPYC)."]}}